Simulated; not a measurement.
{"material": "amorphous Ca₀.₅Sn₀.₅O₁.₀₉N₀.₂₇ on GaN", "family": "amorphous insulators on GaN and silicon carbide", "design": {"channel": "GaN", "host": "Ca", "guest": "Sn", "share": 0.5, "nitrogen": 0.2}, "what": "one periodic stack of amorphous Ca₀.₅Sn₀.₅O₁.₀₉N₀.₂₇ and GaN(0001), with two interfaces", "formula": "Ca26Ga120Sn26H18N136O63", "method": "Quenched from the melt with the learned potential PET-MAD, and partly relaxed in r²SCAN with the channel's inner planes held. The barriers use this stack's line-up, HSE06 edges for the channel, and dielectric-dependent PBE0 edges for the vibrating glass. The channel is two mirrored halves, whose backs are capped with hydrogen and face each other across a gap.", "check_against_measurements": {"summary": "Barriers for holes were compared with 18 photoemission values from three groups, mostly of simple oxides on GaN. A change of insulator within one group's values was 0.63 eV off, against 1.03 eV for predicting no change, but among the metal oxides alone it was hardly better than predicting no change. Barriers for electrons failed the same check (1.6 eV off, no better than no change), and oxynitrides, the interface's own dipole and the other properties are unchecked.", "properties": {"barrier for holes": {"bar": "missed, with an error in a change of 0.63 eV, where 0.5 was allowed and predicting no change gives 1.03", "least_change_taken_as_resolved": "0.65 eV"}}, "failed": {"barrier for electrons": "an error in a change of 1.63 eV, against a bar of 0.50 and 1.60 for predicting no change"}}, "caveats": ["By our own rule, a cell is partly crystallised if its cations' strongest Bragg peak is over half a perfect crystal's. Glassy ones have 0.15 to 0.4 of it, and some lie between.", "The hybrid's gaps of these glasses can miss those of real films by about 2 eV either way. Silica's is 9.9 eV against a measured 8.9 (Afanas'ev and Stesmans, 2000), and MgO's barriers on GaN are 2.3 eV for holes and 0.1 for electrons, against a measured 1.2 and 2.8 (Supardan and colleagues, 2019)."], "caution": "Some of these results are doubtful; see the notes after them.", "quench_ps": 13.8, "partly_crystallised": false, "strongest_bragg_peak_of_the_cations": 0.179, "barriers_ev": {"electrons": -0.433, "holes": -0.287}, "r2scan_gap_at_one_k_point_ev": 0.469, "largest_force_left_ev_angstrom": 0.456, "structure_from_learned_potential": {"lattice_angstrom": [[9.567, 5.524, 0.0], [-9.567, 5.524, 0.0], [0.0, 0.0, 50.866]], "sites_fractional": [["Ga", 0.0019, 0.5032, 0.549], ["Ga", 0.1751, 0.8338, 0.552], ["Ga", 0.0043, 0.0037, 0.5513], ["Ga", 0.1727, 0.335, 0.5513], ["Ga", 0.3349, 0.6643, 0.552], ["Ga", 0.3395, 0.165, 0.5522], ["Ga", 0.5019, 0.5, 0.5526], ["Ga", 0.6713, 0.8381, 0.5527], ["Ga", 0.5089, 0.0051, 0.5492], ["Ga", 0.6726, 0.3354, 0.5515], ["Ga", 0.8328, 0.6661, 0.5517], ["Ga", 0.8402, 0.1708, 0.553], ["N", 0.1716, 0.6687, 0.5385], ["N", 0.3371, 0.9988, 0.5384], ["N", 0.1732, 0.1681, 0.5391], ["N", 0.3358, 0.5001, 0.5386], ["N", 0.5011, 0.8321, 0.5391], ["N", 0.504, 0.3336, 0.5392], ["N", 0.6677, 0.6695, 0.5394], ["N", 0.838, 0.0037, 0.5392], ["N", 0.6773, 0.1721, 0.538], ["N", 0.8354, 0.5033, 0.5379], ["N", 0.0063, 0.8352, 0.5399], ["N", 0.0052, 0.3358, 0.5388], ["Ga", 0.168, 0.6676, 0.5003], ["Ga", 0.3333, 0.9999, 0.5004], ["Ga", 0.1678, 0.1669, 0.5007], ["Ga", 0.3337, 0.4999, 0.5006], ["Ga", 0.5001, 0.8325, 0.5008], ["Ga", 0.5005, 0.3335, 0.5011], ["Ga", 0.6665, 0.667, 0.5011], ["Ga", 0.8335, 0.0005, 0.5009], ["Ga", 0.6689, 0.1682, 0.5003], ["Ga", 0.8328, 0.5004, 0.5002], ["Ga", 0.0008, 0.8334, 0.5011], ["Ga", 0.0003, 0.3327, 0.5005], ["N", 0.0, 0.5, 0.488], ["N", 0.1667, 0.8333, 0.488], ["N", 0.0, 0.0, 0.488], ["N", 0.1667, 0.3333, 0.488], ["N", 0.3333, 0.6667, 0.488], ["N", 0.3333, 0.1667, 0.488], ["N", 0.5, 0.5, 0.488], ["N", 0.6667, 0.8333, 0.488], ["N", 0.5, 0.0, 0.488], ["N", 0.6667, 0.3333, 0.488], ["N", 0.8333, 0.6667, 0.488], ["N", 0.8333, 0.1667, 0.488], ["Ga", 0.0, 0.5, 0.4495], ["Ga", 0.1667, 0.8333, 0.4495], ["Ga", 0.0, 0.0, 0.4495], ["Ga", 0.1667, 0.3333, 0.4495], ["Ga", 0.3333, 0.6667, 0.4495], ["Ga", 0.3333, 0.1667, 0.4495], ["Ga", 0.5, 0.5, 0.4495], ["Ga", 0.6667, 0.8333, 0.4495], ["Ga", 0.5, 0.0, 0.4495], ["Ga", 0.6667, 0.3333, 0.4495], ["Ga", 0.8333, 0.6667, 0.4495], ["Ga", 0.8333, 0.1667, 0.4495], ["N", 0.1667, 0.6667, 0.4369], ["N", 0.3333, 1.0, 0.4369], ["N", 0.1667, 0.1667, 0.4369], ["N", 0.3333, 0.5, 0.4369], ["N", 0.5, 0.8333, 0.4369], ["N", 0.5, 0.3333, 0.4369], ["N", 0.6667, 0.6667, 0.4369], ["N", 0.8333, 1.0, 0.4369], ["N", 0.6667, 0.1667, 0.4369], ["N", 0.8333, 0.5, 0.4369], ["N", 0.0, 0.8333, 0.4369], ["N", 1.0, 0.3333, 0.4369], ["Ga", 0.1667, 0.6667, 0.3984], ["Ga", 0.3333, 1.0, 0.3984], ["Ga", 0.1667, 0.1667, 0.3984], ["Ga", 0.3333, 0.5, 0.3984], ["Ga", 0.5, 0.8333, 0.3984], ["Ga", 0.5, 0.3333, 0.3984], ["Ga", 0.6667, 0.6667, 0.3984], ["Ga", 0.8333, 1.0, 0.3984], ["Ga", 0.6667, 0.1667, 0.3984], ["Ga", 0.8333, 0.5, 0.3984], ["Ga", 0.0, 0.8333, 0.3984], ["Ga", 1.0, 0.3333, 0.3984], ["N", 0.0, 0.5, 0.3858], ["N", 0.1667, 0.8333, 0.3858], ["N", 0.0, 0.0, 0.3858], ["N", 0.1667, 0.3333, 0.3858], ["N", 0.3333, 0.6667, 0.3858], ["N", 0.3333, 0.1667, 0.3858], ["N", 0.5, 0.5, 0.3858], ["N", 0.6667, 0.8333, 0.3858], ["N", 0.5, 0.0, 0.3858], ["N", 0.6667, 0.3333, 0.3858], ["N", 0.8333, 0.6667, 0.3858], ["N", 0.8333, 0.1667, 0.3858], ["Ga", 0.0, 0.5, 0.3474], ["Ga", 0.1667, 0.8333, 0.3474], ["Ga", 0.0, 0.0, 0.3474], ["Ga", 0.1667, 0.3333, 0.3474], ["Ga", 0.3333, 0.6667, 0.3474], ["Ga", 0.3333, 0.1667, 0.3474], ["Ga", 0.5, 0.5, 0.3474], ["Ga", 0.6667, 0.8333, 0.3474], ["Ga", 0.5, 0.0, 0.3474], ["Ga", 0.6667, 0.3333, 0.3474], ["Ga", 0.8333, 0.6667, 0.3474], ["Ga", 0.8333, 0.1667, 0.3474], ["N", 0.1667, 0.6667, 0.3348], ["N", 0.3333, 1.0, 0.3348], ["N", 0.1667, 0.1667, 0.3348], ["N", 0.3333, 0.5, 0.3348], ["N", 0.5, 0.8333, 0.3348], ["N", 0.5, 0.3333, 0.3348], ["N", 0.6667, 0.6667, 0.3348], ["N", 0.8333, 1.0, 0.3348], ["N", 0.6667, 0.1667, 0.3348], ["N", 0.8333, 0.5, 0.3348], ["N", 0.0, 0.8333, 0.3348], ["N", 1.0, 0.3333, 0.3348], ["H", 0.3333, 1.0, 0.3147], ["H", 0.1667, 0.1667, 0.3147], ["H", 0.3333, 0.5, 0.3147], ["H", 0.5, 0.8333, 0.3147], ["H", 0.6667, 0.6667, 0.3147], ["H", 0.6667, 0.1667, 0.3147], ["H", 0.8333, 0.5, 0.3147], ["H", 0.0, 0.8333, 0.3147], ["H", 1.0, 0.3333, 0.3147], ["Ga", 0.9986, 0.4939, 0.001], ["Ga", 0.1671, 0.8303, 0.0006], ["Ga", 0.9979, 0.9936, 0.9975], ["Ga", 0.1657, 0.3287, 0.9997], ["Ga", 0.3304, 0.6631, 0.0037], ["Ga", 0.331, 0.1617, 0.0017], ["Ga", 0.5003, 0.496, 0.0016], ["Ga", 0.6646, 0.8291, 0.999], ["Ga", 0.4985, 0.9974, 0.9991], ["Ga", 0.6587, 0.3272, 0.9998], ["Ga", 0.8328, 0.6613, 0.9992], ["Ga", 0.8285, 0.1614, 0.0002], ["N", 0.1639, 0.6627, 0.0131], ["N", 0.3331, 0.9957, 0.013], ["N", 0.1616, 0.1603, 0.0119], ["N", 0.3298, 0.4941, 0.0133], ["N", 0.5004, 0.8322, 0.0125], ["N", 0.496, 0.3291, 0.0135], ["N", 0.6682, 0.6652, 0.0121], ["N", 0.8321, 0.9938, 0.0113], ["N", 0.6638, 0.1635, 0.0124], ["N", 0.8297, 0.4939, 0.012], ["N", 0.9983, 0.8297, 0.0115], ["N", 0.9988, 0.3272, 0.0122], ["Ga", 0.1659, 0.6664, 0.0518], ["Ga", 0.3339, 0.9995, 0.0513], ["Ga", 0.1655, 0.1655, 0.0508], ["Ga", 0.3326, 0.4983, 0.0518], ["Ga", 0.5013, 0.8345, 0.0514], ["Ga", 0.4999, 0.3328, 0.0517], ["Ga", 0.6676, 0.6672, 0.0509], ["Ga", 0.8337, 0.999, 0.0505], ["Ga", 0.6664, 0.1664, 0.0509], ["Ga", 0.8324, 0.4992, 0.0509], ["Ga", 0.9995, 0.8333, 0.0506], ["Ga", 1.0, 0.3323, 0.051], ["N", 0.0, 0.5, 0.0636], ["N", 0.1667, 0.8333, 0.0636], ["N", 0.0, 0.0, 0.0636], ["N", 0.1667, 0.3333, 0.0636], ["N", 0.3333, 0.6667, 0.0636], ["N", 0.3333, 0.1667, 0.0636], ["N", 0.5, 0.5, 0.0636], ["N", 0.6667, 0.8333, 0.0636], ["N", 0.5, 0.0, 0.0636], ["N", 0.6667, 0.3333, 0.0636], ["N", 0.8333, 0.6667, 0.0636], ["N", 0.8333, 0.1667, 0.0636], ["Ga", 0.0, 0.5, 0.1021], ["Ga", 0.1667, 0.8333, 0.1021], ["Ga", 0.0, 0.0, 0.1021], ["Ga", 0.1667, 0.3333, 0.1021], ["Ga", 0.3333, 0.6667, 0.1021], ["Ga", 0.3333, 0.1667, 0.1021], ["Ga", 0.5, 0.5, 0.1021], ["Ga", 0.6667, 0.8333, 0.1021], ["Ga", 0.5, 0.0, 0.1021], ["Ga", 0.6667, 0.3333, 0.1021], ["Ga", 0.8333, 0.6667, 0.1021], ["Ga", 0.8333, 0.1667, 0.1021], ["N", 0.1667, 0.6667, 0.1147], ["N", 0.3333, 1.0, 0.1147], ["N", 0.1667, 0.1667, 0.1147], ["N", 0.3333, 0.5, 0.1147], ["N", 0.5, 0.8333, 0.1147], ["N", 0.5, 0.3333, 0.1147], ["N", 0.6667, 0.6667, 0.1147], ["N", 0.8333, 1.0, 0.1147], ["N", 0.6667, 0.1667, 0.1147], ["N", 0.8333, 0.5, 0.1147], ["N", 0.0, 0.8333, 0.1147], ["N", 1.0, 0.3333, 0.1147], ["Ga", 0.1667, 0.6667, 0.1532], ["Ga", 0.3333, 1.0, 0.1532], ["Ga", 0.1667, 0.1667, 0.1532], ["Ga", 0.3333, 0.5, 0.1532], ["Ga", 0.5, 0.8333, 0.1532], ["Ga", 0.5, 0.3333, 0.1532], ["Ga", 0.6667, 0.6667, 0.1532], ["Ga", 0.8333, 1.0, 0.1532], ["Ga", 0.6667, 0.1667, 0.1532], ["Ga", 0.8333, 0.5, 0.1532], ["Ga", 0.0, 0.8333, 0.1532], ["Ga", 1.0, 0.3333, 0.1532], ["N", 0.0, 0.5, 0.1658], ["N", 0.1667, 0.8333, 0.1658], ["N", 0.0, 0.0, 0.1658], ["N", 0.1667, 0.3333, 0.1658], ["N", 0.3333, 0.6667, 0.1658], ["N", 0.3333, 0.1667, 0.1658], ["N", 0.5, 0.5, 0.1658], ["N", 0.6667, 0.8333, 0.1658], ["N", 0.5, 0.0, 0.1658], ["N", 0.6667, 0.3333, 0.1658], ["N", 0.8333, 0.6667, 0.1658], ["N", 0.8333, 0.1667, 0.1658], ["Ga", 0.0, 0.5, 0.2042], ["Ga", 0.1667, 0.8333, 0.2042], ["Ga", 0.0, 0.0, 0.2042], ["Ga", 0.1667, 0.3333, 0.2042], ["Ga", 0.3333, 0.6667, 0.2042], ["Ga", 0.3333, 0.1667, 0.2042], ["Ga", 0.5, 0.5, 0.2042], ["Ga", 0.6667, 0.8333, 0.2042], ["Ga", 0.5, 0.0, 0.2042], ["Ga", 0.6667, 0.3333, 0.2042], ["Ga", 0.8333, 0.6667, 0.2042], ["Ga", 0.8333, 0.1667, 0.2042], ["N", 0.1667, 0.6667, 0.2168], ["N", 0.3333, 1.0, 0.2168], ["N", 0.1667, 0.1667, 0.2168], ["N", 0.3333, 0.5, 0.2168], ["N", 0.5, 0.8333, 0.2168], ["N", 0.5, 0.3333, 0.2168], ["N", 0.6667, 0.6667, 0.2168], ["N", 0.8333, 1.0, 0.2168], ["N", 0.6667, 0.1667, 0.2168], ["N", 0.8333, 0.5, 0.2168], ["N", 0.0, 0.8333, 0.2168], ["N", 1.0, 0.3333, 0.2168], ["H", 0.3333, 1.0, 0.2369], ["H", 0.1667, 0.1667, 0.2369], ["H", 0.3333, 0.5, 0.2369], ["H", 0.5, 0.8333, 0.2369], ["H", 0.6667, 0.6667, 0.2369], ["H", 0.6667, 0.1667, 0.2369], ["H", 0.8333, 0.5, 0.2369], ["H", 0.0, 0.8333, 0.2369], ["H", 1.0, 0.3333, 0.2369], ["O", 0.8853, 0.5174, 0.633], ["Ca", 0.5624, 0.1842, 0.6656], ["Sn", 0.1592, 0.6281, 0.6094], ["O", 0.4046, 0.8186, 0.744], ["O", 0.9158, 0.511, 0.9134], ["Sn", 0.5105, 0.3114, 0.7214], ["O", 0.6058, 0.681, 0.7043], ["Sn", 0.4636, 0.7045, 0.8932], ["O", 0.4016, 0.6167, 0.6552], ["O", 0.0973, 0.5922, 0.7712], ["O", 0.4377, 0.9161, 0.8133], ["O", 0.3321, 0.1536, 0.965], ["O", 0.4561, 0.6474, 0.8559], ["O", 0.8416, 0.8764, 0.8203], ["O", 0.7569, 0.3121, 0.8503], ["N", 0.4622, 0.8855, 0.625], ["Sn", 0.4948, 0.5349, 0.6781], ["Ca", 0.662, 0.9922, 0.9314], ["O", 0.8337, 0.5174, 0.8096], ["Ca", 0.8506, 0.8209, 0.7199], ["O", 0.193, 0.699, 0.6466], ["Ca", 0.7919, 0.7818, 0.9363], ["Sn", 0.189, 0.6501, 0.7324], ["O", 0.4836, 0.491, 0.5877], ["Sn", 0.404, 0.8008, 0.6621], ["N", 0.3991, 0.1027, 0.7163], ["O", 0.2634, 0.3737, 0.6881], ["Ca", 0.5147, 0.3434, 0.6096], ["O", 0.1703, 0.3235, 0.9616], ["Ca", 0.1248, 0.7929, 0.6832], ["O", 0.4691, 0.4057, 0.75], ["O", 0.0292, 0.2481, 0.7623], ["O", 0.861, 0.276, 0.8011], ["O", 0.558, 0.0845, 0.7673], ["Ca", 0.9853, 0.7134, 0.7818], ["Ca", 0.7965, 0.2045, 0.7586], ["O", 0.9958, 0.5139, 0.5851], ["O", 0.7731, 0.7001, 0.7645], ["Ca", 0.9774, 0.0335, 0.7817], ["O", 0.9237, 0.1673, 0.9109], ["O", 0.624, 0.5793, 0.6433], ["N", 0.5233, 0.969, 0.6832], ["Ca", 0.4872, 0.6152, 0.7422], ["O", 0.1362, 0.9417, 0.79], ["O", 0.7214, 0.9512, 0.7786], ["O", 0.8238, 0.1461, 0.9638], ["Ca", 0.6315, 0.1535, 0.8168], ["N", 0.9754, 0.8302, 0.642], ["O", 0.6706, 0.8086, 0.8999], ["Sn", 0.817, 0.6239, 0.6523], ["O", 0.11, 0.7778, 0.7304], ["O", 0.0242, 0.4673, 0.7157], ["Sn", 0.6984, 0.7643, 0.7942], ["N", 0.3378, 0.0998, 0.9166], ["Ca", 0.642, 0.4449, 0.7782], ["O", 0.4941, 0.6991, 0.7855], ["Ca", 0.9883, 0.6647, 0.8771], ["O", 0.5058, 0.9995, 0.9624], ["O", 0.8387, 0.65, 0.9618], ["Sn", 0.1719, 0.9795, 0.9435], ["O", 0.3751, 0.1214, 0.639], ["Sn", 0.8437, 0.3549, 0.6094], ["Sn", 0.827, 0.4726, 0.9484], ["Ca", 0.7134, 0.7535, 0.8556], ["O", 0.0019, 0.4962, 0.9645], ["O", 0.4001, 0.5505, 0.9195], ["O", 0.6641, 0.8591, 0.5883], ["Sn", 0.5115, 0.1559, 0.942], ["Sn", 0.0057, 0.8376, 0.6018], ["O", 0.4891, 0.5088, 0.9657], ["Ca", 0.2892, 0.6938, 0.8352], ["O", 0.7642, 0.5891, 0.8654], ["O", 0.178, 0.8308, 0.9643], ["N", 0.8595, 0.1853, 0.5912], ["O", 0.6383, 0.1629, 0.9134], ["Ca", 0.361, 0.3408, 0.9387], ["O", 0.0719, 0.4184, 0.6247], ["Ca", 0.7657, 0.084, 0.6819], ["Sn", 0.429, 0.6484, 0.9561], ["Sn", 0.5162, 0.0057, 0.7222], ["O", 0.0326, 0.0141, 0.7397], ["O", 0.0975, 0.1735, 0.636], ["N", 0.5212, 0.3659, 0.6827], ["Sn", 0.8458, 0.4587, 0.7054], ["O", 0.6223, 0.5858, 0.8164], ["Sn", 0.6746, 0.4424, 0.8382], ["Ca", 0.3998, 0.4539, 0.8259], ["O", 0.2575, 0.5152, 0.7435], ["Ca", 0.5147, 0.67, 0.612], ["O", 0.7571, 0.9674, 0.6418], ["O", 0.2585, 0.694, 0.6943], ["Ca", 0.1545, 0.483, 0.6701], ["N", 0.5033, 0.2848, 0.8195], ["O", 0.8352, 0.6855, 0.5875], ["O", 0.6374, 0.8086, 0.9611], ["Ca", 0.2983, 0.0224, 0.8208], ["O", 0.7199, 0.065, 0.7248], ["N", 0.9987, 0.9909, 0.9567], ["Sn", 0.9931, 0.1717, 0.946], ["O", 0.7808, 0.295, 0.6835], ["O", 0.3495, 0.1476, 0.5878], ["Ca", 0.2734, 0.203, 0.667], ["Ca", 0.8379, 0.2984, 0.8922], ["O", 0.9588, 0.0361, 0.6867], ["O", 0.2232, 0.4715, 0.8105], ["Ca", 0.2168, 0.9918, 0.7482], ["Sn", 0.1405, 0.4381, 0.776], ["O", 0.1085, 0.8299, 0.9115], ["Sn", 0.9393, 0.4247, 0.8276], ["O", 0.3116, 0.6328, 0.5881], ["N", 0.6391, 0.3346, 0.962], ["N", 0.1815, 0.8257, 0.592], ["Sn", 0.6691, 0.0175, 0.6103], ["O", 0.5358, 0.0474, 0.5842], ["O", 0.7138, 0.381, 0.737], ["N", 0.0954, 0.175, 0.8247], ["O", 0.6927, 0.3573, 0.5872], ["N", 0.0726, 0.5463, 0.8539], ["Ca", 0.0884, 0.2201, 0.7208], ["Sn", 0.3069, 0.9309, 0.8935], ["Sn", 0.9409, 0.9914, 0.6488], ["Sn", 0.0778, 0.2579, 0.6014], ["N", 0.1702, 0.1739, 0.8389], ["O", 0.0139, 0.0106, 0.5882], ["O", 0.6981, 0.194, 0.6314], ["N", 0.8833, 0.6454, 0.6902], ["Sn", 0.5121, 0.8916, 0.7791], ["Ca", 0.1503, 0.6645, 0.9355], ["O", 0.2421, 0.8804, 0.8571], ["Sn", 0.3701, 0.9979, 0.6089], ["N", 0.3744, 0.8057, 0.9093]]}, "structure_after_r2scan": {"lattice_angstrom": [[9.567, 5.524, 0.0], [-9.567, 5.524, 0.0], [0.0, 0.0, 50.866]], "sites_fractional": [["Ga", 0.9992, 0.5028, 0.5493], ["Ga", 0.1714, 0.8326, 0.5523], ["Ga", 0.0023, 0.0035, 0.5513], ["Ga", 0.1702, 0.3342, 0.5515], ["Ga", 0.332, 0.6635, 0.552], ["Ga", 0.3363, 0.1643, 0.5522], ["Ga", 0.4992, 0.4991, 0.5526], ["Ga", 0.6692, 0.8377, 0.5534], ["Ga", 0.5068, 0.0048, 0.5493], ["Ga", 0.6692, 0.335, 0.5512], ["Ga", 0.8303, 0.6652, 0.5524], ["Ga", 0.8377, 0.1701, 0.5531], ["N", 0.1687, 0.6682, 0.5389], ["N", 0.3343, 0.9976, 0.5388], ["N", 0.1708, 0.1679, 0.5391], ["N", 0.333, 0.4993, 0.5388], ["N", 0.4995, 0.8317, 0.5395], ["N", 0.5008, 0.3325, 0.5392], ["N", 0.6663, 0.6693, 0.5399], ["N", 0.8355, 0.003, 0.5395], ["N", 0.6752, 0.1717, 0.5382], ["N", 0.8334, 0.5034, 0.5381], ["N", 0.0035, 0.8344, 0.5403], ["N", 0.003, 0.3357, 0.5391], ["Ga", 0.1676, 0.6676, 0.5004], ["Ga", 0.333, 0.9997, 0.5005], ["Ga", 0.1676, 0.1671, 0.5007], ["Ga", 0.3334, 0.4998, 0.5006], ["Ga", 0.5001, 0.8325, 0.5009], ["Ga", 0.5001, 0.3334, 0.501], ["Ga", 0.6664, 0.6672, 0.5013], ["Ga", 0.833, 0.0004, 0.501], ["Ga", 0.6688, 0.1682, 0.5003], ["Ga", 0.8327, 0.5006, 0.5002], ["Ga", 0.0004, 0.8331, 0.5012], ["Ga", 0.0001, 0.3328, 0.5006], ["N", 0.0, 0.5, 0.488], ["N", 0.1667, 0.8333, 0.488], ["N", 0.0, 0.0, 0.488], ["N", 0.1667, 0.3333, 0.488], ["N", 0.3333, 0.6667, 0.488], ["N", 0.3333, 0.1667, 0.488], ["N", 0.5, 0.5, 0.488], ["N", 0.6667, 0.8333, 0.488], ["N", 0.5, 0.0, 0.488], ["N", 0.6667, 0.3333, 0.488], ["N", 0.8333, 0.6667, 0.488], ["N", 0.8333, 0.1667, 0.488], ["Ga", 0.0, 0.5, 0.4495], ["Ga", 0.1667, 0.8333, 0.4495], ["Ga", 0.0, 0.0, 0.4495], ["Ga", 0.1667, 0.3333, 0.4495], ["Ga", 0.3333, 0.6667, 0.4495], ["Ga", 0.3333, 0.1667, 0.4495], ["Ga", 0.5, 0.5, 0.4495], ["Ga", 0.6667, 0.8333, 0.4495], ["Ga", 0.5, 0.0, 0.4495], ["Ga", 0.6667, 0.3333, 0.4495], ["Ga", 0.8333, 0.6667, 0.4495], ["Ga", 0.8333, 0.1667, 0.4495], ["N", 0.1667, 0.6667, 0.4369], ["N", 0.3333, 1.0, 0.4369], ["N", 0.1667, 0.1667, 0.4369], ["N", 0.3333, 0.5, 0.4369], ["N", 0.5, 0.8333, 0.4369], ["N", 0.5, 0.3333, 0.4369], ["N", 0.6667, 0.6667, 0.4369], ["N", 0.8333, 1.0, 0.4369], ["N", 0.6667, 0.1667, 0.4369], ["N", 0.8333, 0.5, 0.4369], ["N", 0.0, 0.8333, 0.4369], ["N", 1.0, 0.3333, 0.4369], ["Ga", 0.1667, 0.6667, 0.3984], ["Ga", 0.3333, 1.0, 0.3984], ["Ga", 0.1667, 0.1667, 0.3984], ["Ga", 0.3333, 0.5, 0.3984], ["Ga", 0.5, 0.8333, 0.3984], ["Ga", 0.5, 0.3333, 0.3984], ["Ga", 0.6667, 0.6667, 0.3984], ["Ga", 0.8333, 1.0, 0.3984], ["Ga", 0.6667, 0.1667, 0.3984], ["Ga", 0.8333, 0.5, 0.3984], ["Ga", 0.0, 0.8333, 0.3984], ["Ga", 1.0, 0.3333, 0.3984], ["N", 0.0, 0.5, 0.3858], ["N", 0.1667, 0.8333, 0.3858], ["N", 0.0, 0.0, 0.3858], ["N", 0.1667, 0.3333, 0.3858], ["N", 0.3333, 0.6667, 0.3858], ["N", 0.3333, 0.1667, 0.3858], ["N", 0.5, 0.5, 0.3858], ["N", 0.6667, 0.8333, 0.3858], ["N", 0.5, 0.0, 0.3858], ["N", 0.6667, 0.3333, 0.3858], ["N", 0.8333, 0.6667, 0.3858], ["N", 0.8333, 0.1667, 0.3858], ["Ga", 0.0, 0.5, 0.3474], ["Ga", 0.1667, 0.8333, 0.3474], ["Ga", 0.0, 0.0, 0.3474], ["Ga", 0.1667, 0.3333, 0.3474], ["Ga", 0.3333, 0.6667, 0.3474], ["Ga", 0.3333, 0.1667, 0.3474], ["Ga", 0.5, 0.5, 0.3474], ["Ga", 0.6667, 0.8333, 0.3474], ["Ga", 0.5, 0.0, 0.3474], ["Ga", 0.6667, 0.3333, 0.3474], ["Ga", 0.8333, 0.6667, 0.3474], ["Ga", 0.8333, 0.1667, 0.3474], ["N", 0.1667, 0.6667, 0.3348], ["N", 0.3333, 1.0, 0.3348], ["N", 0.1667, 0.1667, 0.3348], ["N", 0.3333, 0.5, 0.3348], ["N", 0.5, 0.8333, 0.3348], ["N", 0.5, 0.3333, 0.3348], ["N", 0.6667, 0.6667, 0.3348], ["N", 0.8333, 1.0, 0.3348], ["N", 0.6667, 0.1667, 0.3348], ["N", 0.8333, 0.5, 0.3348], ["N", 0.0, 0.8333, 0.3348], ["N", 1.0, 0.3333, 0.3348], ["H", 0.3333, 1.0, 0.3147], ["H", 0.1667, 0.1667, 0.3147], ["H", 0.3333, 0.5, 0.3147], ["H", 0.5, 0.8333, 0.3147], ["H", 0.6667, 0.6667, 0.3147], ["H", 0.6667, 0.1667, 0.3147], ["H", 0.8333, 0.5, 0.3147], ["H", 0.0, 0.8333, 0.3147], ["H", 1.0, 0.3333, 0.3147], ["Ga", 0.0014, 0.4984, 0.0007], ["Ga", 0.1694, 0.8342, 0.0004], ["Ga", 0.0011, 0.9968, 0.997], ["Ga", 0.1684, 0.3332, 0.9997], ["Ga", 0.3332, 0.6656, 0.0002], ["Ga", 0.3332, 0.1656, 0.0018], ["Ga", 0.501, 0.5011, 0.0007], ["Ga", 0.6659, 0.8326, 0.9987], ["Ga", 0.5004, 0.0019, 0.999], ["Ga", 0.6611, 0.3324, 0.9996], ["Ga", 0.8341, 0.6651, 0.9991], ["Ga", 0.8308, 0.165, 0.0002], ["N", 0.1677, 0.6666, 0.0126], ["N", 0.3351, 0.9993, 0.0133], ["N", 0.1631, 0.1635, 0.0121], ["N", 0.3312, 0.4981, 0.0133], ["N", 0.5017, 0.8355, 0.0122], ["N", 0.4981, 0.3341, 0.0134], ["N", 0.67, 0.6689, 0.0122], ["N", 0.8348, 0.9972, 0.0113], ["N", 0.6666, 0.1681, 0.0124], ["N", 0.8324, 0.4983, 0.0122], ["N", 0.0003, 0.833, 0.0116], ["N", 0.0006, 0.3312, 0.0123], ["Ga", 0.1672, 0.6669, 0.0511], ["Ga", 0.3342, 0.9998, 0.0512], ["Ga", 0.1654, 0.1659, 0.0507], ["Ga", 0.3327, 0.4995, 0.0512], ["Ga", 0.5006, 0.8341, 0.0507], ["Ga", 0.5001, 0.3337, 0.0514], ["Ga", 0.6676, 0.6675, 0.0507], ["Ga", 0.8338, 0.9991, 0.0502], ["Ga", 0.6665, 0.1669, 0.0507], ["Ga", 0.8328, 0.4998, 0.0507], ["Ga", 0.9997, 0.8338, 0.0504], ["Ga", 0.0003, 0.3329, 0.0508], ["N", 0.0, 0.5, 0.0636], ["N", 0.1667, 0.8333, 0.0636], ["N", 0.0, 0.0, 0.0636], ["N", 0.1667, 0.3333, 0.0636], ["N", 0.3333, 0.6667, 0.0636], ["N", 0.3333, 0.1667, 0.0636], ["N", 0.5, 0.5, 0.0636], ["N", 0.6667, 0.8333, 0.0636], ["N", 0.5, 0.0, 0.0636], ["N", 0.6667, 0.3333, 0.0636], ["N", 0.8333, 0.6667, 0.0636], ["N", 0.8333, 0.1667, 0.0636], ["Ga", 0.0, 0.5, 0.1021], ["Ga", 0.1667, 0.8333, 0.1021], ["Ga", 0.0, 0.0, 0.1021], ["Ga", 0.1667, 0.3333, 0.1021], ["Ga", 0.3333, 0.6667, 0.1021], ["Ga", 0.3333, 0.1667, 0.1021], ["Ga", 0.5, 0.5, 0.1021], ["Ga", 0.6667, 0.8333, 0.1021], ["Ga", 0.5, 0.0, 0.1021], ["Ga", 0.6667, 0.3333, 0.1021], ["Ga", 0.8333, 0.6667, 0.1021], ["Ga", 0.8333, 0.1667, 0.1021], ["N", 0.1667, 0.6667, 0.1147], ["N", 0.3333, 1.0, 0.1147], ["N", 0.1667, 0.1667, 0.1147], ["N", 0.3333, 0.5, 0.1147], ["N", 0.5, 0.8333, 0.1147], ["N", 0.5, 0.3333, 0.1147], ["N", 0.6667, 0.6667, 0.1147], ["N", 0.8333, 1.0, 0.1147], ["N", 0.6667, 0.1667, 0.1147], ["N", 0.8333, 0.5, 0.1147], ["N", 0.0, 0.8333, 0.1147], ["N", 1.0, 0.3333, 0.1147], ["Ga", 0.1667, 0.6667, 0.1532], ["Ga", 0.3333, 1.0, 0.1532], ["Ga", 0.1667, 0.1667, 0.1532], ["Ga", 0.3333, 0.5, 0.1532], ["Ga", 0.5, 0.8333, 0.1532], ["Ga", 0.5, 0.3333, 0.1532], ["Ga", 0.6667, 0.6667, 0.1532], ["Ga", 0.8333, 1.0, 0.1532], ["Ga", 0.6667, 0.1667, 0.1532], ["Ga", 0.8333, 0.5, 0.1532], ["Ga", 0.0, 0.8333, 0.1532], ["Ga", 1.0, 0.3333, 0.1532], ["N", 0.0, 0.5, 0.1658], ["N", 0.1667, 0.8333, 0.1658], ["N", 0.0, 0.0, 0.1658], ["N", 0.1667, 0.3333, 0.1658], ["N", 0.3333, 0.6667, 0.1658], ["N", 0.3333, 0.1667, 0.1658], ["N", 0.5, 0.5, 0.1658], ["N", 0.6667, 0.8333, 0.1658], ["N", 0.5, 0.0, 0.1658], ["N", 0.6667, 0.3333, 0.1658], ["N", 0.8333, 0.6667, 0.1658], ["N", 0.8333, 0.1667, 0.1658], ["Ga", 0.0, 0.5, 0.2042], ["Ga", 0.1667, 0.8333, 0.2042], ["Ga", 0.0, 0.0, 0.2042], ["Ga", 0.1667, 0.3333, 0.2042], ["Ga", 0.3333, 0.6667, 0.2042], ["Ga", 0.3333, 0.1667, 0.2042], ["Ga", 0.5, 0.5, 0.2042], ["Ga", 0.6667, 0.8333, 0.2042], ["Ga", 0.5, 0.0, 0.2042], ["Ga", 0.6667, 0.3333, 0.2042], ["Ga", 0.8333, 0.6667, 0.2042], ["Ga", 0.8333, 0.1667, 0.2042], ["N", 0.1667, 0.6667, 0.2168], ["N", 0.3333, 1.0, 0.2168], ["N", 0.1667, 0.1667, 0.2168], ["N", 0.3333, 0.5, 0.2168], ["N", 0.5, 0.8333, 0.2168], ["N", 0.5, 0.3333, 0.2168], ["N", 0.6667, 0.6667, 0.2168], ["N", 0.8333, 1.0, 0.2168], ["N", 0.6667, 0.1667, 0.2168], ["N", 0.8333, 0.5, 0.2168], ["N", 0.0, 0.8333, 0.2168], ["N", 1.0, 0.3333, 0.2168], ["H", 0.3333, 1.0, 0.2369], ["H", 0.1667, 0.1667, 0.2369], ["H", 0.3333, 0.5, 0.2369], ["H", 0.5, 0.8333, 0.2369], ["H", 0.6667, 0.6667, 0.2369], ["H", 0.6667, 0.1667, 0.2369], ["H", 0.8333, 0.5, 0.2369], ["H", 0.0, 0.8333, 0.2369], ["H", 1.0, 0.3333, 0.2369], ["O", 0.8665, 0.5026, 0.6355], ["Ca", 0.5718, 0.1783, 0.6653], ["Sn", 0.1554, 0.6272, 0.6097], ["O", 0.3211, 0.8507, 0.7524], ["O", 0.9213, 0.5292, 0.9136], ["Sn", 0.4921, 0.2909, 0.7223], ["O", 0.5807, 0.6674, 0.7057], ["Sn", 0.4722, 0.7068, 0.8943], ["O", 0.3897, 0.6116, 0.6573], ["O", 0.0352, 0.5758, 0.7712], ["O", 0.4279, 0.9078, 0.8124], ["O", 0.3354, 0.1589, 0.9658], ["O", 0.4453, 0.6565, 0.8567], ["O", 0.8353, 0.846, 0.8155], ["O", 0.7484, 0.2942, 0.8506], ["N", 0.4552, 0.8795, 0.6238], ["Sn", 0.4849, 0.5205, 0.679], ["Ca", 0.6606, 0.9995, 0.9322], ["O", 0.7983, 0.4991, 0.8132], ["Ca", 0.8435, 0.7757, 0.7256], ["O", 0.185, 0.6882, 0.6486], ["Ca", 0.7907, 0.7839, 0.9355], ["Sn", 0.1439, 0.652, 0.7362], ["O", 0.4788, 0.4895, 0.5877], ["Sn", 0.3966, 0.7976, 0.6602], ["N", 0.3463, 0.0872, 0.715], ["O", 0.2721, 0.3725, 0.6893], ["Ca", 0.5064, 0.3407, 0.6101], ["O", 0.1712, 0.3278, 0.9621], ["Ca", 0.0815, 0.748, 0.6832], ["O", 0.4383, 0.3761, 0.7506], ["O", 0.9942, 0.2458, 0.7578], ["O", 0.9014, 0.3029, 0.801], ["O", 0.5711, 0.1365, 0.7804], ["Ca", 0.9423, 0.7288, 0.7945], ["Ca", 0.7617, 0.2125, 0.756], ["O", 0.9901, 0.515, 0.5857], ["O", 0.7497, 0.6863, 0.766], ["Ca", 0.9607, 0.0426, 0.7846], ["O", 0.9381, 0.1819, 0.9108], ["O", 0.5971, 0.5596, 0.6422], ["N", 0.5136, 0.9627, 0.6821], ["Ca", 0.439, 0.5785, 0.7409], ["O", 0.1227, 0.9581, 0.7928], ["O", 0.7087, 0.9757, 0.7898], ["O", 0.8305, 0.1515, 0.964], ["Ca", 0.6559, 0.1149, 0.819], ["N", 0.9576, 0.8297, 0.6425], ["O", 0.6827, 0.8083, 0.897], ["Sn", 0.7957, 0.6208, 0.6499], ["O", 0.0526, 0.7667, 0.7286], ["O", 0.0214, 0.5109, 0.7057], ["Sn", 0.6679, 0.7661, 0.7914], ["N", 0.3445, 0.1194, 0.916], ["Ca", 0.6054, 0.4273, 0.7832], ["O", 0.4956, 0.7359, 0.7725], ["Ca", 0.9957, 0.6878, 0.8769], ["O", 0.5126, 0.0151, 0.9628], ["O", 0.8408, 0.6564, 0.9621], ["Sn", 0.1824, 0.9897, 0.9419], ["O", 0.3744, 0.1144, 0.6398], ["Sn", 0.8362, 0.3545, 0.6086], ["Sn", 0.8293, 0.4797, 0.948], ["Ca", 0.6982, 0.7377, 0.8525], ["O", 0.0032, 0.5031, 0.9645], ["O", 0.4224, 0.5444, 0.9178], ["O", 0.6636, 0.8576, 0.5893], ["Sn", 0.5156, 0.1688, 0.9412], ["Sn", 0.0012, 0.842, 0.6028], ["O", 0.4915, 0.5217, 0.9655], ["Ca", 0.2769, 0.7054, 0.8362], ["O", 0.7529, 0.5789, 0.8654], ["O", 0.1796, 0.8403, 0.9643], ["N", 0.8566, 0.1851, 0.5917], ["O", 0.6597, 0.1874, 0.9152], ["Ca", 0.3649, 0.348, 0.939], ["O", 0.0696, 0.4192, 0.6251], ["Ca", 0.731, 0.0249, 0.6945], ["Sn", 0.4331, 0.6647, 0.9526], ["Sn", 0.4195, 0.9471, 0.7168], ["O", 0.9951, 0.9967, 0.7433], ["O", 0.0932, 0.1763, 0.6373], ["N", 0.5244, 0.3557, 0.6839], ["Sn", 0.8139, 0.4386, 0.7019], ["O", 0.5778, 0.5921, 0.8133], ["Sn", 0.6479, 0.4099, 0.8438], ["Ca", 0.3725, 0.4552, 0.8302], ["O", 0.2158, 0.5209, 0.7455], ["Ca", 0.5042, 0.6652, 0.6119], ["O", 0.7444, 0.9697, 0.6451], ["O", 0.2723, 0.7477, 0.7028], ["Ca", 0.1463, 0.4651, 0.6694], ["N", 0.4663, 0.2905, 0.8263], ["O", 0.8344, 0.6835, 0.5886], ["O", 0.6443, 0.8185, 0.9613], ["Ca", 0.3035, 0.028, 0.8199], ["O", 0.6024, 0.9963, 0.737], ["N", 0.0046, 0.9945, 0.9565], ["Sn", 0.9979, 0.1742, 0.9459], ["O", 0.7657, 0.2457, 0.6936], ["O", 0.343, 0.146, 0.588], ["Ca", 0.2747, 0.182, 0.6704], ["Ca", 0.8586, 0.3178, 0.8928], ["O", 0.9564, 0.044, 0.6884], ["O", 0.2135, 0.4815, 0.8079], ["Ca", 0.1802, 0.9698, 0.7509], ["Sn", 0.0878, 0.4255, 0.7777], ["O", 0.1353, 0.8441, 0.9104], ["Sn", 0.9295, 0.4356, 0.8298], ["O", 0.3056, 0.6309, 0.5881], ["N", 0.6418, 0.3457, 0.9623], ["N", 0.1751, 0.824, 0.5933], ["Sn", 0.6658, 0.0165, 0.611], ["O", 0.5334, 0.0466, 0.5844], ["O", 0.6965, 0.3708, 0.7361], ["N", 0.0752, 0.1529, 0.8319], ["O", 0.6858, 0.3576, 0.587], ["N", 0.0615, 0.5397, 0.8576], ["Ca", 0.0846, 0.1999, 0.7226], ["Sn", 0.327, 0.9597, 0.8877], ["Sn", 0.932, 0.9994, 0.6506], ["Sn", 0.0731, 0.2557, 0.6018], ["N", 0.1469, 0.1942, 0.8486], ["O", 0.0115, 0.0131, 0.5882], ["O", 0.6911, 0.1954, 0.6302], ["N", 0.8388, 0.6221, 0.6883], ["Sn", 0.5045, 0.9245, 0.775], ["Ca", 0.1557, 0.6779, 0.9354], ["O", 0.1989, 0.868, 0.8539], ["Sn", 0.367, 0.9975, 0.6085], ["N", 0.4034, 0.7861, 0.9222]]}, "definitions": "The barrier for holes is the channel's valence edge less the insulator's, and that for electrons is the insulator's conduction edge less the channel's. By our own rule, the glass's valence edge passes over one filled level for every 20 anions, which in oxides usually puts it 0.2 to 0.7 eV under the highest, and with nitrogen can put it further. Its conduction edge passes over up to as many empty levels that are spread over fewer than ten atoms.", "notes_on_the_results": {"known_limit": "Against 12 measured cases on GaN and SiC, ten of this method's conduction edges were within about 0.8 eV, as often high as low. MgO's was about 3 eV too low, and that of an oxide of Al and Ti 1.5 eV too high. So a change in the barrier for electrons between insulators was no better than predicting none. "}, "run_times": ["r²SCAN and HSE06 on the channel's crystal (4 atoms): 11 s on 16 vCPUs (Intel Xeon).", "melt, quench and vibrations of the glass with PET-MAD, 6 runs (113 atoms): 932 to 2,906 s each on 4 vCPUs (AMD EPYC, Intel Xeon).", "r²SCAN relaxation of the glass in the DFT code, 5 runs (113 atoms): 173 to 2,015 s each on 16 vCPUs (Intel Xeon).", "levels of the glass in the DFT code, once with HSE06 and twice with dielectric-dependent PBE0, 4 runs (113 atoms): 506 to 1,066 s each on 16 vCPUs (Intel Xeon).", "r²SCAN relaxation of the glass in the DFT code, with no result: 628 s on 16 vCPUs (Intel Xeon).", "melt and quench of the insulator on the channel with PET-MAD, 10 runs (299 atoms): 781 to 2,345 s each on 16 vCPUs (AMD EPYC, Intel Xeon).", "r²SCAN relaxation of the stack in the DFT code, 10 runs (389 atoms): 481 to 2,051 s each on 16 vCPUs (Intel Xeon)."]}